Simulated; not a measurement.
{"formula": "LaY3S4", "space_group": "Pm-3m", "property": "band gap", "method": {"name": "HSE06, without phonons or spin–orbit coupling", "program": "dft", "known_error": "In our tests HSE06 closed several narrow gaps, of up to 0.3 eV, and an optical one of 0.75 eV. A zero can also be false where the real crystal has a lower symmetry."}, "notes": ["The calculation keeps the crystal's symmetry, so it could miss a gap that needs orbitals or charges to order, or atoms to pair."], "caution": "The crystal's structure or ground state is in some doubt; see the notes after the results.", "structure": {"cell": {"a": 5.63}, "sites": [["La", "1a", 0, 0, 0], ["Y", "3c", 0, 0.5, 0.5], ["S", "1b", 0.5, 0.5, 0.5], ["S", "3d", 0.5, 0, 0]], "relaxed_in": "r²SCAN", "starting_structure": "a calculated one from the Alexandria database"}, "values": {"band_gap_eV": 0.0}, "ground_state": {"method": "r²SCAN", "program": "dft", "energy_above_hull_meV_per_atom": 47, "band_gap_eV": 0.0, "magnetic_order": "none"}, "notes_on_the_results": {"notes": ["The remaining notes are on the crystal's structure and ground state.", "Another structure of this formula, one from Alexandria in space group Cmmm, lies 32 meV per atom below the crystal."]}, "run_times": {"this_property": ["HSE06 single point with band energies (8 atoms, 5×5×5 k-mesh, bands at 3 k-points): 18 s on 16 vCPUs (Intel Xeon)."]}}